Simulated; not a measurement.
{"formula": "Mn2FeCo2IrAl2", "space_group": "P-4m2", "property": "magnetic ground state among collinear orders", "method": {"name": "r²SCAN", "program": "dft", "known_error": "On metals of V to Ni other than oxides and halides in our tests, it told rightly whether a magnet has a net moment or is an antiferromagnet in 82 of 96, made strong magnets' net moments 14% too large on average, and gave moments to 13 of 22 that have no magnetic order. Its competing phases and elements may have used any of our builds. Put on one zero, their energies agreed within 0.13 meV per atom in nine of ten, but about one magnetic run in fifty ended in another state."}, "notes": ["The moments are spins alone, and a site's is that within a sphere whose radius is about 0.4 of its atom's shortest bond.", "A label such as Co1 counts that element's sites, in the structure's order.", "The values with spin–orbit coupling rest on a further run, with no atom moved and the spins started along c. All the others leave it out.", "The polarisation is averaged over about 0.1 eV.", "Moments that are too large can reverse the polarisation's sign, as they do in iron.", "r²SCAN puts the magnetic metals Cr, Fe and Co too low in energy beside many of their compounds, so one that has been made can seem unstable, most of all where that element is among its competing phases.", "In our tests r²SCAN made most magnetic metals' net moments too large, a few by over half. A weak moment can be several times too large, and even a large one may not be real."], "caution": "Some of these results are doubtful; see the notes after them.", "values": {"magnetic_order": "ferrimagnetic", "kind_of_order_is_decided_in_this_method": true, "net_moment_μB_per_formula_unit": 7.01, "magnetisation_T": 0.82, "site_moments_μB": {"Mn": 3.18, "Fe": -1.89, "Co1": 1.37, "Co2": 1.35, "Ir": 0.21, "Al": -0.04}, "spin_polarisation_at_fermi_level_percent": 95, "with_spin_orbit": {"sizes_of_spin_moments_μB": {"Mn": 3.18, "Fe": 1.87, "Co": 1.36, "Ir": 0.2}, "net_spin_moment_μB_per_formula_unit": 7.03}, "without_it_on_the_same_k_points": {"sizes_of_spin_moments_μB": {"Mn": 3.18, "Fe": 1.88, "Co": 1.36, "Ir": 0.21}, "net_spin_moment_μB_per_formula_unit": 7.01}, "list_of_orders": [{"order": "the ground state's order (spins opposed in all of the Fe–Mn pairs at 2.50 Å)", "energy_meV_per_magnetic_atom": -34}, {"order": "parallel spins (2.6 μB on Fe)", "energy_meV_per_magnetic_atom": 0}, {"order": "spins opposed in half of the Fe–Mn pairs at 2.50 Å", "energy_meV_per_magnetic_atom": 42}]}, "structure": {"cell": {"a": 4.12, "c": 5.847}, "sites": [["Mn", "2g", 0, 0.5, 0.2414], ["Fe", "1a", 0, 0, 0], ["Co", "1b", 0.5, 0.5, 0], ["Co", "1d", 0, 0, 0.5], ["Ir", "1c", 0.5, 0.5, 0.5], ["Al", "2g", 0, 0.5, 0.7498]], "relaxed_in": "r²SCAN", "starting_structure": "a calculated one from the Open Quantum Materials Database"}, "ground_state": {"method": "r²SCAN", "program": "dft", "energy_above_hull_meV_per_atom": 129}, "notes_on_the_results": {"notes": ["By their coarse meshes of k-points, the list's energies can be several meV off.", "Spins are opposed in all of the Fe–Mn pairs at 2.50 Å and in none of the Co2–Mn pairs at 2.56 Å.", "This is the lowest state found from 24 collinear starts. The list's distances and energies, per Mn or Fe or Co atom, are from rougher runs with fewer k-points, on one structure close to the final one. With the two compared states relaxed and with the full k-points, this state lies 22 meV per Mn or Fe or Co atom below parallel spins. The list leaves out further states, from −4.4 up."]}}